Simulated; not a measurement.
{"formula": "Zn5TeSe4", "space_group": "I-4m2", "property": "point defect", "of": {"defect": "interstitial H"}, "method": {"name": "HSE06 supercell at one k-point, with the atoms held where r²SCAN left them after a search in PBEsol, and corrected for its size", "program": "VASP 6.6.1, with our DFT code for the band gap and the permittivities, and pydefect 0.10.1 for the correction", "known_error": "Hydrogen's levels were 0.09 eV from measured ones on average in eight semiconductors."}, "notes": ["Charges from +1 to −1 were calculated, in a supercell of 90 atoms whose images lie 12.2 Å apart. There, at one mean-value k-point, away from Γ, VASP relaxed 13 defect structures with PBEsol, and then, with r²SCAN, the best at each charge that the defect held. A relaxation stops, often at its first step in the second functional, once it is predicted to gain under 4 meV more in the first or 8 meV in the second, and that gain is counted. One that runs out of steps may have up to 50 meV left. The size correction (after Kumagai and Oba) uses a static permittivity of 9.7 to 9.8 by axis.", "Only its likeliest places were calculated, so a lower one may have been missed. Only the nearest neighbours are listed, so longer bonds may be left out.", "The remaining notes are on the crystal's structure and ground state.", "The gap in r²SCAN is typically 20 to 30% too narrow, by our tests.", "With spin–orbit coupling a gap in r²SCAN is usually too narrow, so it needn't be nearer the real one than the gap without."], "values": {"host_band_gap_eV": 2.07, "stable_charges": [1, -1], "transition_levels": [{"charges": "+1/-1", "above_valence_band_eV": 1.36, "below_conduction_band_eV": 0.71}]}, "structure": {"cell": {"a": 4.078, "c": 28.681}, "sites": [["Zn", "2a", 0, 0, 0], ["Zn", "4e", 0, 0, 0.1937], ["Zn", "4e", 0, 0, 0.4033], ["Te", "2c", 0, 0.5, 0.25], ["Se", "4f", 0, 0.5, 0.0483], ["Se", "4f", 0, 0.5, 0.6451]], "relaxed_in": "r²SCAN", "starting_structure": "a calculated one from the Materials Project"}, "ground_state": {"method": "r²SCAN", "program": "our DFT code", "energy_above_hull_meV_per_atom": 15, "magnetic_order": "none"}, "notes_on_the_results": {"notes": ["VASP then ran HSE06 on four of the defect's structures and on the perfect cell, with the atoms held. Those are the states that were stable in r²SCAN or might become so, and the hybrid hasn't tested any other charge. The valence-band top is the perfect cell's highest level, moved by r²SCAN's step from its k-point to the true top, and the gap of 2.1 eV is HSE06's by our DFT code. These values leave out spin–orbit coupling, which narrows the ground state's gap by 0.21 eV.", "As the Fermi level rises through the gap, the defect's charge goes from +1 to −1. (+1/−1) lies 1.36 eV above the valence-band top and 0.71 eV below the conduction-band bottom. It takes more than one electron at once (negative U), and there the charge 0 lies 0.54 eV higher.", "Counting from the valence-band top, the study from r²SCAN's energies, in the same gap, has (+1/−1) at 1.25 eV.", "At a charge of +1, it has 1 Te at 1.71 Å and 1 Zn at 1.97 Å. At a charge of −1, it has 2 Zn at 1.74 Å."]}, "run_times": {"this_property": ["Our DFT code, r²SCAN single point (10 atoms, 49 k-points): 7 s on 4 vCPUs (Intel Xeon 6975P-C).", "Our DFT code, HSE06 single point (10 atoms, 49 k-points): 40 s on 16 vCPUs (Intel Xeon).", "Our DFT code, r²SCAN single point with band energies (10 atoms, 81 k-points, bands at 4 k-points): 9 s on 4 vCPUs (Intel Xeon 6975P-C).", "Our DFT code, r²SCAN DFPT Γ-point phonons, permittivity and Born charges with their ground state (10 atoms, 81 k-points, 392-point k-mesh for the density and further k-points of its own for the field's response): 68 s on 16 vCPUs (AMD EPYC).", "pydefect, finite-size charge corrections, 19 runs: 1 to 6 s each on 4 vCPUs, summing to 51 s.", "Its runs, timed or not, include those on the perfect crystal, and the semilocal search for the defect's structures."]}}